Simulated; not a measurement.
{"formula": "Hg2As3Cl", "space_group": "C2/c", "property": "spin–orbit splittings at the band edges", "method": {"name": "r²SCAN with spin–orbit coupling", "program": "dft", "known_error": "In our tests on 11 semiconductors with no atom heavier than tellurium, r²SCAN's split-off energies were typically 5% under the measured ones (in Carrier and Wei, arXiv:cond-mat/0403409), while its gaps are usually too narrow, and its spin splittings have had only one test against measurement (Sakano et al., arXiv:1205.3005)."}, "notes": ["The bands, and so the gap, were made self-consistent with spin–orbit coupling, with no atom moved.", "The crystal has an inversion, which with time reversal keeps every level twofold, so no band's spins are split.", "Coordinates of k are in the reciprocal axes of the conventional cell.", "The remaining notes are on the crystal's structure and ground state.", "The gap in r²SCAN+rVV10 is typically 20 to 30% too narrow, by our tests."], "values": {"r²SCAN_gap_without_the_coupling_eV": 1.24, "r²SCAN_gap_with_the_coupling_eV": 1.23, "valence_top_at": "near k = (0.9, 0, −0.31)", "conduction_bottom_at": "near k = (0.01, 0.56, 0.01)", "valence_spin_splitting_meV": 0, "valence_spin_splitting_coefficient_α_eV_Å": 0, "conduction_spin_splitting_meV": 0, "conduction_spin_splitting_coefficient_α_eV_Å": 0}, "structure": {"cell": {"a": 7.971, "b": 9.221, "c": 8.193, "beta": 100.2}, "sites": [["Hg", "8f", 0.2203, 0.1325, 0.1513], ["As", "4e", 0, 0.2954, 0.25], ["As", "8f", 0.1322, 0.4381, 0.4879], ["Cl", "4e", 0, 0.862, 0.25]], "relaxed_in": "r²SCAN+rVV10", "starting_structure": "a calculated one, made by putting other elements into a structure from the Materials Project or the Crystallography Open Database and relaxing it with the learned potential PET-OMat"}, "ground_state": {"method": "r²SCAN+rVV10", "program": "dft", "energy_above_hull_meV_per_atom": 0, "magnetic_order": "none"}, "notes_on_the_results": {"notes": ["Without the coupling, neither edge is a threefold level that lies clear of the other bands, so no split-off energy is given."]}, "run_times": {"this_property": ["r²SCAN single point, 2 runs (12 atoms): 12 s (32 k-points) and 29 s (147 k-points) on 4 vCPUs (Intel Xeon).", "r²SCAN single point with band energies, 2 runs (12 atoms, 32 k-points): 7 s (bands at 80 k-points) and 20 s (bands at 70 k-points) on 16 vCPUs.", "r²SCAN single point with band energies, 2 runs (12 atoms, 32 k-points): 15 s (bands at 17 k-points) and 28 s (bands at 44 k-points) on 4 vCPUs (Intel Xeon).", "r²SCAN+SOC single point with band energies (12 atoms, 32 k-points, with a search for the band edges over many further k-points): 29 s on 16 vCPUs (Intel Xeon).", "Together these used 21 vCPU-minutes."]}}